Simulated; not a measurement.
{"formula": "Cs2EuF5", "space_group": "C2/m", "property": "band gap", "method": {"name": "HSE06, without phonons or spin–orbit coupling", "program": "dft", "known_error": "We have no test on trivalent europium, whose empty 4f level may set the gap, and in our tests on three chalcogenides of divalent europium, whose gaps start from 4f levels, HSE06 was 1 to 1.5 eV narrower than the measured gap."}, "notes": ["HSE06 with spin–orbit coupling isn't set up here for magnets.", "Spin–orbit coupling, which is left out, splits a partly filled f shell, and may change this gap markedly.", "Coordinates of k are in the reciprocal axes of the conventional cell.", "The remaining notes are on the crystal's structure and ground state.", "r²SCAN puts Eu's filled 4f levels too high, which narrows the gap of a compound of divalent Eu or closes it, and its volume can be 5% too small. It also binds trivalent Eu too weakly, by about 0.6 eV for each Eu atom beyond its usual error, in our test against measurement.", "r²SCAN can choose the wrong magnetic order, or give one to a crystal that really has none."], "caution": "The crystal's structure or ground state is in some doubt; see the notes after the results.", "values": {"band_gap_eV": 5.13, "gap_type": "direct", "valence_top_at": "Γ", "conduction_bottom_at": "Γ", "least_direct_gap_eV": 5.13, "band_gap_with_spin_orbit_eV": null}, "structure": {"cell": {"a": 14.891, "b": 6.584, "c": 8.275, "beta": 120.77}, "sites": [["Cs", "4i", 0.0216, 0, 0.7572], ["Cs", "4i", 0.3295, 0, 0.7237], ["Eu", "4i", 0.3199, 0, 0.2265], ["F", "4e", 0.25, 0.25, 0], ["F", "4i", 0.1644, 0, 0.203], ["F", "4i", 0.4448, 0, 0.1589], ["F", "8j", 0.13, 0.2531, 0.5684]], "relaxed_in": "r²SCAN", "starting_structure": "a guess, made by putting other elements into another crystal's structure, and relaxing or resizing it with learned potentials"}, "ground_state": {"method": "r²SCAN", "program": "dft", "energy_above_hull_meV_per_atom": 2, "band_gap_eV": 0.88, "magnetic_order": "ferromagnetic", "kind_of_order_is_decided_in_this_method": false}, "notes_on_the_results": {"notes": ["Both edges belong to the majority spin.", "The valence bands are as high at the zone-boundary point k = (0, 0, 0.5), to within 0.01 eV.", "The remaining notes are on the crystal's structure and ground state.", "Its Eu has a moment of about 6 μB, which marks it as trivalent, or nearly so. The real trivalent ion has no moment in its ground state, since its orbital moment, which is left out here, cancels its spin. r²SCAN also puts its one empty majority-spin 4f level at or just above the Fermi level, which closes any real gap or makes it far too narrow.", "The magnetic order is undecided, since the lowest states are too close to rank with confidence."]}, "run_times": {"this_property": ["HSE06 single point with band energies (16 atoms, 30 k-points, bands at 8 k-points, spin-polarised): 1.7 min on 16 vCPUs (Intel Xeon)."]}}